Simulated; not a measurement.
{"formula": "CuP4Se3I", "space_group": "Cmce", "property": "relaxed structure and formation energy", "method": {"name": "r²SCAN+rVV10", "program": "dft", "known_error": "On crystals of molecules or chains in our tests, it missed measured formation enthalpies by 0.07 eV per atom and volumes by 3% on average. Its competing phases and elements may have used any of our builds. Put on one zero, their energies agreed within 0.13 meV per atom in nine of ten, but about one magnetic run in fifty ended in another state."}, "notes": ["A learned potential took the relaxation's first steps, and DFT finished it. No distortion of lower symmetry was looked for, except any that an order of spins or orbitals brings, so the crystal may be unstable against one.", "The values with spin–orbit coupling rest on a further run, with no atom moved. All the others leave it out.", "The hull is built from a list of measured and predicted phases of these elements, in the same method. Most of those were relaxed by a learned potential and then loosely by DFT, which in a few left the potential's cell as it was.", "In our tests the cohesive energies of 22 transition metals missed by 0.4 eV per atom on average, and a compound carries its elements' errors in proportion.", "A label such as P1 counts that element's sites, in the structure's order.", "Our list of phases has no other structure of this formula, so none was compared.", "r²SCAN binds monovalent Cu in halides too weakly against divalent Cu and the metal, by 0.3 to 0.5 eV for each Cu atom in our tests against measurement. So it makes the real CuCl, CuBr and CuI unstable, and halides with less Cu too stable.", "r²SCAN+rVV10 puts Cu's and Ag's filled d levels too high, so such a compound's gap is typically 0.6 to 1.1 eV too narrow, and can close."], "values": {"formation_energy_eV_per_atom": -0.127, "energy_above_hull_meV_per_atom": 29, "cohesive_energy_eV_per_atom": 3.22, "band_gap_eV": 1.14, "gap_is_direct": true, "least_direct_gap_eV": 1.14, "density_g_per_cm3": 3.95, "volume_Å3_per_atom": 25.75, "magnetic_order": "none", "formation_energy_with_spin_orbit_eV_per_atom": -0.124, "band_gap_with_spin_orbit_eV": 1.1, "least_direct_gap_with_spin_orbit_eV": 1.1, "dimensions_of_bonding": 1, "is_polar": false, "nearest_neighbours_Å": {"P–P": 2.22, "Cu–P": 2.24, "P–Se": 2.24, "Cu–I": 2.62}, "neighbours": {"Cu": "2 P at 2.24 Å (114° apart) and 2 I at 2.62 Å [CuP₂I₂ tetrahedron, angles 104 to 114°]", "P1": "1 Se at 2.26 Å and 2 P at 2.26 Å", "P2": "3 Se (2 at 2.26 and 1 at 2.27 Å)", "P3": "2 P at 2.22 and 2.26 Å, 1 Cu at 2.24 Å and 1 Se at 2.24 Å", "Se1 and Se2": "2 P at 2.24 to 2.27 Å (99 to 101° apart)", "I": "2 Cu at 2.62 Å (71° apart)"}, "shortest_distances_of_other_pairs_Å": {"Cu–Cu": 3.06}, "lowest_mixture_of_other_formulas": [{"formula": "CuP4Se4I", "space_group": "Cmce", "share_of_atoms": 0.667, "formation_energy_eV_per_atom": -0.159, "structure_is_from": "the Materials Project"}, {"formula": "Cu2P8Se3I2", "space_group": "Pbcm", "share_of_atoms": 0.333, "formation_energy_eV_per_atom": -0.148, "structure_is_from": "the Materials Project"}], "energy_above_that_mixture_meV_per_atom": 29}, "structure": {"cell": {"a": 7.731, "b": 22.562, "c": 10.627}, "sites": [["Cu", "8d", 0.1978, 0, 0], ["P", "8f", 0, 0.1161, 0.2862], ["P", "8f", 0, 0.2201, 0.5304], ["P", "16g", 0.1437, 0.0805, 0.4557], ["Se", "8f", 0, 0.215, 0.3174], ["Se", "16g", 0.2234, 0.1586, 0.5728], ["I", "8f", 0, 0.0337, 0.8132]], "relaxed_in": "r²SCAN+rVV10", "before_relaxation": {"source": "a calculated one from the Materials Project", "space_group": "Cmce", "cell": {"a": 7.992, "b": 22.911, "c": 11.018}, "sites": [["Cu", "8d", 0.2001, 0, 0], ["P", "8f", 0, 0.1147, 0.2916], ["P", "8f", 0, 0.2188, 0.5267], ["P", "16g", 0.1403, 0.0798, 0.4563], ["Se", "8f", 0, 0.213, 0.3191], ["Se", "16g", 0.218, 0.1579, 0.5688], ["I", "8f", 0, 0.0326, 0.8212]]}}, "notes_on_the_results": {"notes": ["Through their 1 Se, P1 and P3 each share a corner with 1 P (P–Se–P 99 to 101°). Through its 3 Se, P2 shares corners with 3 P (P–Se–P 99 to 101°). That count leaves out Cu and I.", "The strongest bonds, judged by their lengths, form chains, and the shortest contact between those is P–Se at 3.38 Å.", "The formation energy is relative to fcc Cu, black P (measured enthalpies usually start from red P or else from white P, which lies higher), trigonal Se and solid I₂.", "The relaxed crystal is itself among the listed phases, one from the Materials Project, and the Materials Project or the COD lists a sample in its space group.", "No moments survive from a start with parallel spins.", "The band gap is direct, at Γ."]}, "run_times": {"relaxation_and_ground_state": ["The learned potential PET-MAD, first guess at the structure, which DFT may not use (36 atoms): 11 s on 4 vCPUs (AMD EPYC).", "r²SCAN+rVV10 single point (36 atoms, 10 k-points, spin-polarised): 13 s on 16 vCPUs (AMD EPYC).", "r²SCAN+rVV10 single point (36 atoms, 6 k-points): 21 s on 4 vCPUs (AMD EPYC).", "r²SCAN+rVV10 relaxation, 2 runs (36 atoms): 25 s (48 k-points, 2 steps) and 50 s (10 k-points, 10 steps) on 16 vCPUs (AMD EPYC).", "r²SCAN+rVV10 single point with band energies, 2 runs (36 atoms, 15 k-points): 11 s (bands at 4 k-points) and 26 s (bands at 36 k-points) on 16 vCPUs (AMD EPYC).", "r²SCAN+rVV10+SOC single point with band energies (36 atoms, 6 k-points, bands at 9 k-points): 45 s on 16 vCPUs (AMD EPYC).", "Together these used 47 vCPU-minutes."]}}